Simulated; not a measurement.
{"formula": "Sr3Cu4Sn4", "space_group": "Immm", "property": "Mössbauer parameters", "of": {"nucleus": "119Sn"}, "method": {"name": "r²SCAN", "program": "dft", "known_error": "In our tests its isomer shifts missed 27 measured ones by 0.12 mm/s on average, and its splittings were typically a quarter off, and too large for tin(II)."}, "notes": ["The parameters are for atoms at rest. Velocities are for the γ ray of 23.87 keV. The splitting has the sign of eQVzz, for the excited level's tabulated quadrupole moment Q of −132 mb (Stone, IAEA, INDC(NDS)-0833, 2021). A site's number counts its element's sites in the structure's order.", "The isomer shift is against CaSnO₃ or SnO₂, from the density at the nucleus by a straight line that is fitted to the measured shifts of 27 sites. How well it ranks similar crystals hasn't been tested.", "Spin–orbit coupling is left out, which can move the gradients at and beside Sn. In our tests it moved some heavy elements' by next to nothing, and Bi's in Bi₂Se₃ by over half.", "Where the asymmetry is near 1, the signs and Vzz's axis say little."], "values": {"sites": {"Sn1": {"isomer_shift_mm_per_s": 1.91, "quadrupole_splitting_mm_per_s": -0.92, "Vzz_1e21_V_per_m2": 9.74, "asymmetry": 0.94, "Vzz_axis": "along c (towards a neighbouring Sn)"}, "Sn2": {"isomer_shift_mm_per_s": 1.82, "quadrupole_splitting_mm_per_s": 0.17, "Vzz_1e21_V_per_m2": -2.0, "asymmetry": 0.39, "Vzz_axis": "along b"}}, "mean_isomer_shift_mm_per_s": 1.86}, "structure": {"cell": {"a": 4.553, "b": 4.585, "c": 26.079}, "sites": [["Sr", "2a", 0, 0, 0], ["Sr", "4j", 0.5, 0, 0.1535], ["Cu", "4i", 0, 0, 0.2494], ["Cu", "4j", 0.5, 0, 0.4002], ["Sn", "4i", 0, 0, 0.4453], ["Sn", "4j", 0.5, 0, 0.3007]], "relaxed_in": "r²SCAN", "starting_structure": "a guess, made by putting other elements into a known structure and scaling its cell"}, "ground_state": {"method": "r²SCAN", "program": "dft", "energy_above_hull_meV_per_atom": 46, "magnetic_order": "none"}, "notes_on_the_results": {"notes": ["At Sn1, a coarser mesh of k-points changes the quadrupole splitting by 0.04 mm/s.", "At Sn2, a coarser mesh of k-points changes the quadrupole splitting by 0.03 mm/s.", "By Löwdin's projections, Sn1's valence shell holds 1.37 s and 3.16 p electrons, of which the p orbital along the axis of Vzz holds 0.90 electrons, and the two across it 1.13 each on average; Sn2's valence shell holds 1.43 s and 3.30 p electrons, of which the p orbital along the axis of Vzz holds 1.13 electrons, and the two across it 1.08 each on average. These counts move charge from anions to cations, so they compare only between sites with like neighbours, and to about 0.03 electron. In our tests such counts followed large changes of a gradient, but not always those of about 10%. In a few test crystals an s electron was worth about +3.6 mm/s of shift, and a p electron −0.4."]}, "run_times": {"this_property": ["r²SCAN single point with electric field gradients (11 atoms, 675 k-points): 18 s on 16 vCPUs (AMD EPYC).", "r²SCAN single point with electric field gradients (11 atoms, 324 k-points): 58 s on 4 vCPUs (Intel Xeon).", "r²SCAN single point (11 atoms, 324 k-points): 76 s on 4 vCPUs (Intel Xeon).", "Together these used 14 vCPU-minutes."]}}